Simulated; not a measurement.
{"step": "RuO4* → RuO3* + O*", "covered_by": "CH3*, 7 in the cell, or 6.5 a nm²", "face": "RuAl(100)", "about": "Part of a network of reactions for the thermal atomic layer deposition of RuAl on itself. The slab was cut from the crystal at rev-vdW-DF2's lattice (a = 2.993 Å), and is 8.8 Å thick, with its lowest 57% of atoms held and Al outermost. In rev-vdW-DF2 it had the lowest surface energy of 8 endings of 5 low-index faces that aren't polar, each in its smallest cell, at chemical potentials midway between those of the film's equilibria with its two neighbouring solids. In rev-vdW-DF2's tests of this slab with Cl, CO and an adatom, a finer k-mesh than the energies' moved an energy of adsorption by up to 0.02 eV (0.9%), a wider cell (where the site was the same) by 0.02 eV (0.9%), and more held layers by 0.02 eV (1.2%), where the percentages are of those energies' mean size.", "method": "Plane-wave PAW DFT in our DFT code. rev-vdW-DF2 made the structures and vibrations, from starts that learned potentials proposed, and r²SCAN+rVV10, optB88-vdW and RPBE are single points on those structures. optB88-vdW is close kin to rev-vdW-DF2, so their agreement shows little. RPBE has no dispersion, so it binds large fragments too weakly, to the slab and to each other. A star marks what is adsorbed. Energies are electronic, with no zero-point energy unless they say so. PET-MAD ran with D3 dispersion. The slab is Al48Ru36, with its lowest 48 atoms held, in a cell of 1.07 nm² by 25 Å, with a dipole correction. Its k-mesh is 2×2 shifted for structures and 3×3 for energies, which are extrapolated from a Gaussian smearing of 0.2 eV. Each energy had a search for lower electronic states. rev-vdW-DF2's also tested for a magnet, and the other methods have spin only where it found one. In a bond or a structure the slab's atoms are marked (s) and the layer's (l), and z is from the slab's highest atom under the layer alone. Atoms count as bonded within 1.22 times the sum of their covalent radii plus 0.1 Å, and hollows of different stacking aren't told apart. Wavenumbers are with the slab held still, so by the reduced mass the stretch of a bond to one of its atoms is too low, by up to about half where that atom is much the lighter. The layer is held still too, so the stretch of a heavy atom's bond to one of its light atoms can be several times too low. The layer's copies are spectators, and whatever the equation names is added to them. Every structure has that same count, which stay whole on the slab but are arranged anew, and its energy is taken against the layer alone, as its own search arranged it, which needn't be the lowest way. What is added can squeeze the spectators into the rest of a small cell, which can cost more than on a wide face at this coverage. Only a metal atom that is added, bare or in a complex, may bond to spectators, and not if one of its ligands is their like. Any other bond to one counts as another species, and so as another step. Whether such a layer would form, or last at a process's temperature, isn't tested here. Each reactant and product is at its lowest found, in a cell of its own with the whole layer. But RuO4* was sought by landing the free molecule, so a lower form may lie behind a barrier. A path may pass through such a form, and the values still count from the given one.", "the_layer_alone_in_rev-vdW-DF2": {"copies_by_their_bonds": {"C to 1 Al": 7}}, "search": "The learned potential PET-MAD began 18 scans and 40 guesses with the bonds half made, tried tops in 80 further arrangements of the spectators, and refined the lowest. DFT tried 2 of its lowest paths, and a lower one may exist. Moves between sites, of the spectators too, are taken to be faster than the step.", "known_errors": ["Against 15 barriers of small molecules on Ru, Rh, Ir and NiAl, derived from measurements (three are those of functionals that match molecular beams, one of them RPBE), the mean absolute error was 0.41 eV (46% of the mean size) in rev-vdW-DF2, 0.50 (55%) in r²SCAN+rVV10, 0.35 (39%) in optB88-vdW and 0.16 (18%) in RPBE. On average rev-vdW-DF2 put the 7 from the gas 0.56 eV (77%) too low, the 5 splittings on the surface 0.29 eV (31%) too low and the 3 recombinations 0.28 eV (22%) too high. In rev-vdW-DF2, 29 differences between them of over 0.2 eV (0.87 on average) were 58% off, and 86% had the right sign. So rev-vdW-DF2 missed our pass mark (0.2 eV and 25%, with differences under 50% off and 85% right in sign). RPBE met it. Trends between faces are barely tested. No measured case had a halogen, a precursor or a large ligand, or was on Mo or a silicide.", "In all 26 whole reactions that were checked against tabulated enthalpies (of metal halides, carbonyls and RuO₄), all four methods put the way from the gaseous precursor to the film too far uphill, by a mean 1.6 to 1.9 eV a molecule (47% to 57% of the mean size). Their spread doesn't show this error, and how it's shared among the steps is unknown.", "That check is of clean faces. Among spectators only two values were checked, water's binding among O on Ru and CO's barrier to burning among O on Rh (with 0.44 of a layer, against the measured 0.5), and the mean absolute error was 0.18 eV (20% of the mean size) in rev-vdW-DF2, 0.33 (37%) in r²SCAN+rVV10, 0.18 (21%) in optB88-vdW and 0.27 (30%) in RPBE. These are too few for a pass.", "A lower arrangement may exist. A fragment that is no step's reactant has seldom had such a start.", "Of 161 random states and tops on covered faces, a search twice as long from another seed found one lower by over 0.1 eV for 29 (18%), by 1.12 eV at most, and only a higher one for 25. It found one for 1 of the 2 that had none.", "In 14 random cases with no spin in the narrower cells, VASP's r²SCAN+rVV10 gave the saddles' heights over their two ends within 0.008 eV of this program's on average (1.0% of their mean size), and 0.04 eV at worst."], "outcome": "The top is a saddle that was converged on DFT's forces, with a negative curvature along its mode. DFT relaxations from its two sides gave the structures before and after it. Those could stop at 0.05 eV/Å, so either may be a shelf and no true minimum.", "top_above_the_reactants_eV": {"covered": {"r²SCAN+rVV10": 1.29, "optB88-vdW": 1.08, "RPBE": 0.95}, "clean": {"rev-vdW-DF2": 0.74, "r²SCAN+rVV10": 0.77, "optB88-vdW": 0.76, "RPBE": 0.73}}, "top_above_the_free_molecule_eV": {"covered": {"rev-vdW-DF2": -5.11, "r²SCAN+rVV10": -5.87, "optB88-vdW": -5.43, "RPBE": -2.44, "range": "3.43 eV, 73% of their mean size (0.76 eV without RPBE)", "signs": "agree"}, "clean": {"rev-vdW-DF2": -7.13, "r²SCAN+rVV10": -7.52, "optB88-vdW": -7.58, "RPBE": -5.51}}, "rise_of_the_top_from_the_clean_face_eV": {"r²SCAN+rVV10": 1.65, "optB88-vdW": 2.15, "RPBE": 3.07, "signs": "agree"}, "entrance": "PET-MAD pressed the molecule through the layer onto the slab and lifted it off in several ways, and DFT relaxed only the highest point of the lowest one or two, with the height of its centre held and springs that keep its bonds from stretching far, which can raise it. A point whose layer then moved by over 0.8 Å is passed over, so the easiest way in may be lower. It lay 3.6 Å from the slab, and at -0.48 eV against the free molecule in rev-vdW-DF2. So no clear barrier over the gas was seen, but the potential may hide one further in. The layer moved by up to 0.6 Å in that relaxation, so a point further in may lie higher.", "rates": {"about": "By transition-state theory, at kT/h over the highest in free energy of the top and the two sides, with no tunnelling, diffusion or count of equivalent paths. Where two fragments meet, a constant is per site, and is to be multiplied by both coverages. The adsorbate's atoms vibrate harmonically on a rigid slab, with imaginary modes and those under 50 cm⁻¹ raised to that, which understates the entropy of what is loosely bound. They leave out the layer's own vibrations and the entropy of its arrangements. The products apart have no energy here, so no rise to them is counted.", "°C": [200, 300, 400], "forward": {"rev-vdW-DF2_zero_point_change_to_the_top_eV": -0.03, "rev-vdW-DF2_prefactor_over_the_top_at_300_°C_per_s": "8.5e+12", "log10_rate_constant_per_s": {"rev-vdW-DF2": [2.0, 3.9, 5.3], "r²SCAN+rVV10": [-0.5, 1.9, 3.5], "optB88-vdW": [1.6, 3.7, 5.1], "RPBE": [3.0, 4.8, 6.0], "range": [3.5, 2.9, 2.5], "range_without_RPBE": [2.5, 2.0, 1.8]}}, "from_the_gas": {"about": "Of an ideal gas that is trapped at every collision, and then either leaves or takes this step, on 15 sites a nm². It assumes a free way to where the path begins, which may be a ready hole in the layer, so the real chance may be orders of magnitude lower.", "collisions_per_site_and_s_at_10_Pa": [6300.0, 5700.0, 5300.0], "log10_chance_per_collision_if_the_way_in_is_free": {"rev-vdW-DF2": [0.0, 0.0, 0.0], "r²SCAN+rVV10": [0.0, 0.0, 0.0], "optB88-vdW": [0.0, 0.0, 0.0], "RPBE": [0.0, 0.0, 0.0], "range": [0.0, 0.0, 0.0], "range_without_RPBE": [0.0, 0.0, 0.0]}}}, "in_rev-vdW-DF2": {"apart": {"RuO4*": "Ru to 3 Al and 2 Ru; O to 2 Al (×3); O to 2 Al and 2 Ru"}, "along_the_path": {"before": {"eV_against_the_top_on_the_structures_mesh": -0.65, "parting_Ru1–O3_Å": 2.07, "bonded": "Ru to 4 Al and 1 Ru; O to 2 Al and 1 Ru; O to 2 Al (×3)"}, "top": {"eV_against_the_top_on_the_structures_mesh": 0.0, "parting_Ru1–O3_Å": 2.89, "bonded": "Ru to 4 Al and 1 Ru; O to 2 Al and 1 Ru (×2); O to 2 Al (×2)"}, "after": {"eV_against_the_top_on_the_structures_mesh": -0.23, "parting_Ru1–O3_Å": 3.39, "bonded": "Ru to 4 Al and 1 Ru; O to 2 Al and 1 Ru; O to 2 Al and 2 Ru; O to 2 Al (×2)"}}, "at_the_top": {"bonds_to_the_slab_Å": {"Ru1–Al(s)": [2.41, 2.5, 2.59, 2.64], "Ru1–Ru(s)": [2.74], "O2–Al(s)": [1.86, 1.91], "O2–Ru(s)": [2.38], "O3–Al(s)": [1.78, 1.83], "O3–Ru(s)": [2.21], "O4–Al(s)": [1.85, 1.93], "O5–Al(s)": [1.83, 1.95]}, "own_bonds_Å": {"Ru1–O2": 2.16, "Ru1–O4": 1.98, "Ru1–O5": 1.96}, "bader_charge_e": -5.29, "bader_charges_e": {"Ru1": 0.23, "O2": -1.39, "O3": -1.46, "O4": -1.36, "O5": -1.32}, "work_function_eV": {"the_layer_alone": 5.05, "with_it": 5.29}, "wavenumbers_cm-1": "146 159 177 222 285 305 320 344 395 458 467 518 560 585 624", "to_the_nearest_spectators_Å": ["O5–H(l) 2.39", "O4–H(l) 2.48", "O2–C(l) 2.87"], "structure_Å": "Ru1 0.00 0.00 1.04; O2 -0.92 -1.90 0.57; O3 -1.50 2.37 0.34; O4 1.27 1.51 1.16; O5 1.62 -1.11 1.00; Ru(s) 0.31 0.00 -1.68; Al(s) 0.19 2.17 -0.18; Al(s) -1.90 -0.54 -0.34; Al(s) 0.76 -2.21 -0.18; Al(s) 2.33 0.41 -0.01; Ru(s) -1.34 -2.56 -1.67; Ru(s) -2.15 1.67 -1.65; Al(s) -2.61 3.82 0.25; H(l) 3.62 -0.71 2.25; H(l) 0.90 3.70 2.28; C(l) -3.41 -2.50 1.88"}}, "doubts": ["Some of these results are doubtful; see the notes after them."], "notes_on_the_results": {"doubts": ["RuO4*, with the layer, moves an atom of the slab by about 1.41 Å, so it doesn't simply lie on the face as that was cut.", "RuO4* on the clean face moves an atom of the slab by 0.77 Å, so it doesn't simply lie on the face as that was cut.", "On a rigid slab the saddle has no imaginary mode, so its lowest one is left out of the rates."]}, "run_times": ["a search for a fragment's layers with the learned potential PET-MAD (140 atoms): 3,608 s on 16 vCPUs (AMD EPYC).", "anneals by molecular dynamics, and relaxations with a learned potential, and not DFT (112 atoms): 121 s on one shared H100.", "relaxations with a learned potential, and not DFT (112 atoms): 1 s on one shared H100.", "rev-vdW-DF2 relaxation of a slab in our DFT code, 5 runs (112 atoms): 65 to 164 s each on 16 vCPUs (AMD EPYC, Intel Xeon).", "rev-vdW-DF2 single point on a slab in our DFT code, with a search for lower electronic states, 3 runs (112 to 117 atoms): 34 to 768 s each on 16 vCPUs (AMD EPYC, Intel Xeon).", "a search for a fragment's poses with the learned potential PET-MAD (89 atoms): 715 s on 16 vCPUs (AMD EPYC).", "a search for a step's saddles with the learned potential PET-MAD, 2 runs (89 to 117 atoms): 744 to 2,567 s each on 16 vCPUs (AMD EPYC).", "a search for a fragment's poses among spectators with the learned potential PET-MAD (117 atoms): 991 s on 16 vCPUs (AMD EPYC).", "rev-vdW-DF2 search for a saddle and its ends in our DFT code, with the learned potential PET-MAD choosing the steps (117 atoms): 2,181 s on 16 vCPUs (AMD EPYC).", "r²SCAN+rVV10 single point on a slab in our DFT code, with a search for lower electronic states, 2 runs (112 to 117 atoms): 169 to 257 s each on 16 vCPUs (AMD EPYC, Intel Xeon).", "optB88-vdW single point on a slab in our DFT code, with a search for lower electronic states, 2 runs (112 to 117 atoms): 53 to 101 s each on 16 vCPUs (AMD EPYC, Intel Xeon).", "RPBE single point on a slab in our DFT code, with a search for lower electronic states, 2 runs (112 to 117 atoms): 34 to 37 s each on 16 vCPUs (AMD EPYC).", "rev-vdW-DF2 force constants of an adsorbate by finite differences in our DFT code (117 atoms): 1,473 s on 16 vCPUs (Intel Xeon)."]}